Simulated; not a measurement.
{"formula": "Rb2CeMnO4", "space_group": "P2/m", "property": "effective masses", "method": {"name": "r²SCAN+U without spin–orbit coupling or phonons, as the bare bands' conductivity masses, averaged over each edge's carriers at 300 K", "program": "The DFT code and BoltzTraP2 26.3.1"}, "notes": ["A carrier's mass is the harmonic mean over directions.", "The distance to the next band is the least at one k-point, among the states within 0.1 eV of the edge.", "The moments are held in their order, which a real crystal may have lost at 300 K. Another order, even of nearly the same energy, can halve or double a heavy mass.", "Values are capped at 50 mₑ. A heavier mass is only rough, and the interpolation's noise can make it far too light.", "These masses can depend strongly on the U, and with the same U two codes differed by a quarter in one of our tests. Real carriers in such a crystal may hop as small polarons, which are left out.", "The remaining notes are on the crystal's structure and ground state.", "In our tests on oxides of divalent Mn or Ni, the gap in r²SCAN with a U was mostly too narrow, by up to 1.8 eV.", "r²SCAN+U can choose the wrong magnetic order, or give one to a crystal that really has none."], "caution": "Some of these results are doubtful; see the notes after them.", "structure": {"cell": {"a": 5.789, "b": 3.55, "c": 6.755, "beta": 106.96}, "sites": [["Rb", "1a", 0, 0, 0], ["Rb", "1e", 0.5, 0.5, 0], ["Ce", "1f", 0, 0.5, 0.5], ["Mn", "1g", 0.5, 0, 0.5], ["O", "2m", 0.2257, 0, 0.6789], ["O", "2n", 0.2653, 0.5, 0.3242]], "relaxed_in": "r²SCAN+U (U = 1 eV on Ce and 1.7 eV on Mn)", "starting_structure": "a calculated one from the Alexandria database"}, "values": {"electron_mass_mₑ": 26, "electron_masses_by_direction_mₑ": {"along b": 10, "at 15° from the normal to the ab plane": "over 50", "at 15° from a": "over 50"}, "electron_density_of_states_mass_mₑ": 17, "effective_density_of_conduction_states_at_300_K_per_cm3": 1.7e+21, "distance_to_the_next_conduction_band_of_its_spin_eV": 0.0, "hole_mass_mₑ": 4.3, "hole_masses_by_direction_mₑ": {"at 2° from [10−1]": 1.9, "along b": 8.6, "at 11° from [101]": 14}, "hole_density_of_states_mass_mₑ": 7.1, "effective_density_of_valence_states_at_300_K_per_cm3": 4.8e+20, "distance_to_the_next_valence_band_of_its_spin_eV": 0.0}, "ground_state": {"method": "r²SCAN+U", "program": "dft", "energy_above_hull_meV_per_atom": 57, "magnetic_order": "antiferromagnetic"}, "notes_on_the_results": {"notes": ["Electrons: 9.98 mₑ along b, 110 at 15° from the normal to the ab plane and 220 at 15° from a, with a harmonic mean of 26.3. Their density-of-states mass, with all bands and valleys, is 16.9 mₑ. At the edge's own wavevector, the next band of its spin lies 0.04 eV higher. Among the states within 0.1 eV of the edge, that vertical distance falls to zero.", "The gap of these bands, 1.56 eV, is well under HSE06's, 2.91, so their edges may be other states than the real ones, or have other shapes.", "The conduction band may be cerium's 4f, which r²SCAN misplaces.", "The magnetic cell is twice as large as the crystal's primitive cell. That folds the bands, so the next band can be the same one, brought from another wavevector."], "on_the_method": {"known_error": "We have no test on magnets or on bands as narrow as its electrons' and holes', whose masses depend strongly on the functional and the U, and whose real carriers often hop as small polarons."}}, "run_times": {"this_property": ["r²SCAN+U single point with band energies, 5 runs (16 atoms, 140 k-points, spin-polarised): from 29 s (bands at 59 k-points) to 2.1 min (bands at 320 k-points) on 16 vCPUs (Intel Xeon), summing to 6.9 min.", "BoltzTraP2, band interpolation and Boltzmann transport (16 atoms, 20 bands, 574 irreducible k-points): 9 s on 4 vCPUs (AMD EPYC).", "Together these used 1.8 vCPU-hours."]}}